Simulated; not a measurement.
{"formula": "HfZrPd2Au2In2", "space_group": "P-4m2", "property": "plasma frequency and Fermi velocity", "method": {"name": "r²SCAN", "program": "The DFT code and BoltzTraP2 26.3.1", "known_error": "In our tests on 28 metals, its plasma frequencies missed the measured ones by 13% in the median and were mostly too high, most of all in the magnets Fe and FeSn, at 1.7 and 2.6 times the measured."}, "notes": ["BoltzTraP2 interpolated the bands from 354 irreducible k-points. The sums over the Fermi surface are at 300 K, without spin–orbit coupling. The plasma frequency is Drude's, unscreened. All electrons are taken to have one mean free path λ, which isn't calculated. Correlations that make electrons heavier are left out."], "structure": {"cell": {"a": 4.67, "c": 6.765}, "sites": [["Hf", "1a", 0, 0, 0], ["Zr", "1c", 0.5, 0.5, 0.5], ["Pd", "2g", 0, 0.5, 0.2422], ["Au", "2g", 0, 0.5, 0.7531], ["In", "1b", 0.5, 0.5, 0], ["In", "1d", 0, 0, 0.5]], "relaxed_in": "r²SCAN", "starting_structure": "a calculated one from the Open Quantum Materials Database"}, "values": {"plasma_frequency_eV": 4.97, "rms_fermi_velocity_1e5_m_per_s": 6.68, "resistivity_times_mean_free_path_1e-16_ohm_m2": 13.8, "lowest_plasma_frequency_eV": 4.96, "highest_plasma_frequency_eV": 4.99, "resistivity_times_mean_free_path_along_best_axis_1e-16_ohm_m2": 13.8, "resistivity_times_mean_free_path_along_worst_axis_1e-16_ohm_m2": 13.9}, "ground_state": {"method": "r²SCAN", "program": "dft", "energy_above_hull_meV_per_atom": 68, "magnetic_order": "none"}, "notes_on_the_results": {"notes": ["The plasma frequency is 4.96 eV in the ab plane and 4.99 along c, with a root mean square of 4.97. On their own k-mesh, these sums have 0.39 states per eV and atom at the Fermi level.", "The resistivity times λ is 13.8 × 10⁻¹⁶ Ω m² in the ab plane and 13.9 along c, with a harmonic mean of 13.8."]}, "run_times": {"this_property": ["r²SCAN single point with band energies, 2 runs (8 atoms, 294 k-points): 23 s (bands at 60 k-points) and 41 s (bands at 144 k-points) on 4 vCPUs (AMD EPYC).", "r²SCAN single point with band energies, 3 runs (8 atoms, 294 k-points): from 24 s to 30 s (both of those: bands at 320 k-points) on 16 vCPUs, summing to 78 s.", "BoltzTraP2, band interpolation and Boltzmann transport, 3 runs (8 atoms, 6 bands): from 6 s (60 irreducible k-points) to 10 s (354 irreducible k-points) on 4 vCPUs (AMD EPYC), summing to 22 s.", "Together these used 27 vCPU-minutes."]}}